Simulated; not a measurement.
{"formula": "La3Si2", "space_group": "Immm", "property": "Bader charges", "method": {"name": "r²SCAN, with Bader's analysis of the density", "program": "our DFT code", "known_error": "In our tests on over 100 crystals, our DFT code's and VASP's mean charges of an element differed by 0.01 e in the median, and by about 0.3 e at most, in perchlorates, where our DFT code's match a calculation with all the electrons."}, "notes": ["Sites are numbered by element in the order of the structure's list, and are given only where an element's atoms differ by 0.05 e or more.", "A Bader charge is not an oxidation state: in a salt it's usually smaller, and in an alloy it also counts how the atoms share the space.", "Our own script averages the atoms' charges, and gives any maximum of the density on a bond between two like atoms of a non-metal or metalloid to those atoms.", "Electrons between the atoms, as in an electride, count as an atom's unless the density has a maximum there."], "caution": "The crystal's structure or ground state is in some doubt; see the notes after the results.", "structure": {"cell": {"a": 4.588, "b": 6.669, "c": 9.16}, "sites": [["La", "2a", 0, 0, 0], ["La", "4j", 0.5, 0, 0.2947], ["Si", "4h", 0, 0.1849, 0.5]], "relaxed_in": "r²SCAN", "starting_structure": "a calculated one from the Alexandria database"}, "values": {"mean_charges_e": {"La": 1.05, "Si": -1.57}, "charges_of_unlike_sites_e": {"La1": 0.81, "La2": 1.16}, "mean_basin_volumes_Å3": {"La": 26.8, "Si": 29.8}}, "ground_state": {"method": "r²SCAN", "program": "our DFT code", "energy_above_hull_meV_per_atom": 54, "magnetic_order": "ferromagnetic", "kind_of_order_is_decided_in_this_method": false}, "notes_on_the_results": {"notes": ["The remaining notes are on the crystal's structure and ground state.", "Another structure of this formula, one from the Materials Project in space group P4/mbm, lies 42 meV per atom below the crystal.", "The magnetic order is undecided, since the lowest states are too close to rank with confidence. DFT often gives a metal weak moments that the real one lacks, so this one's may not be real."]}, "run_times": {"this_property": ["Our DFT code, r²SCAN single point with Bader charges (5 atoms, 768 k-points, spin-polarised): 90 s on 4 vCPUs (Intel Xeon)."]}}